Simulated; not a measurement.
{"formula": "Rb2EuF6", "space_group": "P-3m1", "property": "effective masses", "method": {"name": "r²SCAN without spin–orbit coupling or phonons, as the bare bands' conductivity masses, averaged over each edge's carriers at 300 K", "program": "The DFT code and BoltzTraP2 26.3.1"}, "notes": ["A carrier's mass is the harmonic mean over directions.", "The distance to the next band is the least at one k-point, among the states within 0.1 eV of the edge.", "The masses are averaged over magnetic domains.", "A density-of-states mass is that of one band with both spins which would hold as many carriers.", "Spin–orbit coupling on its heavy atoms can change the masses markedly.", "The moments are held in their order, which a real crystal may have lost at 300 K. Another order, even of nearly the same energy, can halve or double a heavy mass.", "Values are capped at 50 mₑ. A heavier mass is only rough, and the interpolation's noise can make it far too light.", "The remaining notes are on the crystal's structure and ground state.", "r²SCAN puts Eu's filled 4f levels too high, which narrows the gap of a compound of divalent Eu or closes it, and its volume can be 5% too small. It also binds trivalent Eu too weakly, by about 0.6 eV for each Eu atom beyond its usual error, in our test against measurement.", "Beside the open 4f shell of trivalent Ce, Eu or Yb, the gap in r²SCAN usually opens at the 4f levels, and was 4 to 8 times too narrow in our tests on five oxides.", "r²SCAN can choose the wrong magnetic order, or give one to a crystal that really has none."], "caution": "Some of these results are doubtful; see the notes after them.", "values": {"electron_mass_mₑ": 11, "electron_masses_by_direction_mₑ": {"in the ab plane": 8.4, "along c": 30}, "electron_density_of_states_mass_mₑ": 5.2, "effective_density_of_conduction_states_at_300_K_per_cm3": 2.9e+20, "conduction_bottom_at": "M", "distance_to_the_next_conduction_band_of_its_spin_eV": 0.13, "distance_to_the_conduction_bottom_of_the_other_spin_eV": 3.7, "hole_mass_mₑ": 7.2, "hole_masses_by_direction_mₑ": {"in the ab plane": 5.0, "along c": "over 50"}, "hole_density_of_states_mass_mₑ": 7.3, "effective_density_of_valence_states_at_300_K_per_cm3": 5e+20, "valence_top_at": "A", "distance_to_the_next_valence_band_of_its_spin_eV": 0.28, "distance_to_the_valence_top_of_the_other_spin_eV": 0.6}, "structure": {"cell": {"a": 6.323, "c": 4.665}, "sites": [["Rb", "2d", "1/3", "2/3", 0.2879], ["Eu", "1a", 0, 0, 0], ["F", "6i", 0.167, 0.833, 0.7656]], "relaxed_in": "r²SCAN", "starting_structure": "a calculated one from the Alexandria database"}, "ground_state": {"method": "r²SCAN", "program": "dft", "energy_above_hull_meV_per_atom": 20, "magnetic_order": "ferromagnetic", "kind_of_order_is_decided_in_this_method": false}, "notes_on_the_results": {"notes": ["Holes, whose edge lies at A: 4.96 mₑ in the ab plane and 86 along c, with a harmonic mean of 7.23. Their density-of-states mass, that of one band with both spins which would hold as many carriers as all their valleys do, is 7.34 mₑ. At the edge's own wavevector, the next band of its spin lies 0.39 eV lower. Among the states within 0.1 eV of the edge, that vertical distance falls to about 0.28 eV. The other spin's edge lies about 0.60 eV lower.", "The gap of these bands, 0.54 eV, is well under HSE06's, 1.97, so their edges may be other states than the real ones, or have other shapes.", "The remaining notes are on the crystal's structure and ground state.", "The crystal lies 20 meV per atom above another structure of this formula, one built by analogy with a form of Rb₂TbF₆, in space group C2/c.", "Its Eu has a moment of about 6 μB, which marks it as trivalent, or nearly so. The real trivalent ion has no moment in its ground state, since its orbital moment, which is left out here, cancels its spin. r²SCAN also puts its one empty majority-spin 4f level at or just above the Fermi level, which closes any real gap or makes it far too narrow.", "The magnetic order is undecided, since the lowest states are too close to rank with confidence.", "A distortion to a lower symmetry strains the crystal by up to 1.5% and shifts atoms by up to 0.05 Å, which is averaged out in the structure that is given."], "on_the_method": {"known_error": "We have no test on magnets or on bands as narrow as its electrons' and holes', whose masses depend strongly on the functional, and whose real carriers often hop as small polarons."}}, "run_times": {"this_property": ["r²SCAN single point with band energies, 5 runs (9 atoms, 240 k-points, spin-polarised): from 7 s (bands at 95 k-points) to 19 s (bands at 320 k-points) on 16 vCPUs, summing to 60 s.", "BoltzTraP2, band interpolation and Boltzmann transport (9 atoms, 5 bands, 399 irreducible k-points): 7 s on 4 vCPUs (Intel Xeon).", "Together these used 16 vCPU-minutes."]}}